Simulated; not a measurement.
{"formula": "BaNiIO6", "space_group": "P312", "property": "Bader charges", "method": {"name": "r²SCAN, with Bader's analysis of the density", "program": "our DFT code", "known_error": "In our tests on over 100 crystals, our DFT code's and VASP's mean charges of an element differed by 0.01 e in the median, and by about 0.3 e at most, in perchlorates, where our DFT code's match a calculation with all the electrons."}, "notes": ["Sites are numbered by element in the order of the structure's list, and are given only where an element's atoms differ by 0.05 e or more.", "A range is over the atoms of one site, which the magnetic order or its distortion makes unlike.", "A Bader charge is not an oxidation state: in a salt it's usually smaller, and in an alloy it also counts how the atoms share the space.", "Our own script averages the atoms' charges, and gives any maximum of the density on a bond between two like atoms of a non-metal or metalloid to those atoms.", "The values leave out spin–orbit coupling.", "The remaining notes are on the crystal's structure and ground state.", "r²SCAN can choose the wrong magnetic order, or give one to a crystal that really has none."], "caution": "The crystal's structure or ground state is in some doubt; see the notes after the results.", "values": {"mean_charges_e": {"Ba": 1.72, "Ni": 1.47, "I": 3.59, "O": -1.13}, "charges_of_unlike_sites_e": {"O": {"from": -1.16, "to": -1.09}}, "mean_basin_volumes_Å3": {"Ba": 25.8, "Ni": 7.6, "I": 8.7, "O": 14.8}}, "structure": {"cell": {"a": 5.107, "c": 5.823}, "sites": [["Ba", "1a", 0, 0, 0], ["Ni", "1d", "1/3", "2/3", 0.5], ["I", "1f", "2/3", "1/3", 0.5], ["O", "6l", 0.3866, 0.0098, 0.6849]], "relaxed_in": "r²SCAN", "starting_structure": "a calculated one from the Materials Project"}, "ground_state": {"method": "r²SCAN", "program": "our DFT code", "energy_above_hull_meV_per_atom": 0, "magnetic_order": "ferromagnetic", "kind_of_order_is_decided_in_this_method": false}, "notes_on_the_results": {"notes": ["The remaining notes are on the crystal's structure and ground state.", "The magnetic order is undecided, since the lowest states are too close to rank with confidence.", "A distortion to a lower symmetry strains the crystal by up to 1.7% and shifts atoms by up to 0.07 Å, which is averaged out in the structure that is given.", "Without a U, the gap in r²SCAN of a compound with moments on an open d shell can be several times too narrow."]}, "run_times": {"this_property": ["Our DFT code, r²SCAN single point with Bader charges (9 atoms, 300 k-points, spin-polarised): 29 s on 16 vCPUs (Intel Xeon)."]}}